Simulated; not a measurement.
{"film": "amorphous InGaZnO₄ of low density (4.75 g/cm³)", "defect": "one added H", "method": "Plane-wave PAW DFT in VASP 6.6.1, with the potentials In_d, Ga_d_GW, Zn, O and H, at 450 eV, in a periodic amorphous cell of about 72 metal atoms, made self-consistent at the one k-point (¼, ¼, ¼). Each run begins with a rough one in PBEsol, which in a charged cell gives a BRMIX warning, as it starts from neutral atoms. Every run is a single point at a structure that r²SCAN relaxed in our DFT code, in a cell that a learned potential had quenched. A defect's structure is a minimum from a search about one site. It needn't be the lowest there, nor its charge the stable one. The cell has one defect for about 100 O, and a uniform background cancels any charge. Its O are matched to the perfect film's by the least movement, which also names any vacant site, and a distance from the defect is from the nearest of that site and its H. r²SCAN and LAK are meta-GGAs, and HSE06 is a screened hybrid. A quadrupole coupling, as NMR sees it, is C_Q = eQV_zz/h, where V_zz is the largest principal value in size of the electric field gradient at the nucleus, with the atoms at rest and no spin. η is that tensor's asymmetry, from 0 to 1, and near 1 the sign of C_Q means little. Q is 2.85783 for ²H, −25.58 for ¹⁷O, 772 for ¹¹⁵In, 107 for ⁷¹Ga and 122 for ⁶⁷Zn, in mb (Pyykkö, Mol. Phys. 116, 1328, 2018), the last good to 8%. The cores are frozen, so their polarisation is left out. The atoms described are any H, any hydroxyl's O, the nearest metal to any H on metal and, where electrons are trapped, the nearby metal or pair of metals whose spheres gain most s electrons in r²SCAN. Beside an H, those must also match the metals that hold the electrons in our DFT code. If that leaves no O or no metal, the most changed one is added, which is that within 4 Å whose 1s level the defect moves most, up or down. In, Ga and Zn count as bonded to O within 2.65, 2.35 and 2.5 Å, and to H within 2.45, 2.2 and 2.25, and H to O within 1.3.", "film's_making": "The film is modelled by 8 cubic, periodic and stoichiometric cells of 168 atoms, with no surface and no hydrogen of their own. A learned potential cooled each from a melt, at 10 K/ps from 1,900 to 700 K, in a swollen box that it then released, which left it less dense, with wider voids. r²SCAN relaxed the cells to zero pressure, though a cube keeps a shear stress of about 1 GPa, and aged them: it put a vacancy (neutral, and +2) or a proton at each O, or a hydride beside each metal atom, relaxed, undid that and relaxed again, and kept any form that was over 0.04 eV lower with no O–O or metal–metal bond. A wider search can still find lower ones. A sputtered or ALD film isn't made so, and its structure may differ.", "known_errors": "Against PySCF's r²SCAN with all electrons in 11 small molecules, the gradients at In, Ga and Zn were on average 10 to 12% too small with the usual potentials, and 2 to 4% with semicore ones, which free the next s and p shells. With either they were about 4% too small at O, and 3% too large at H. In four cells of amorphous InGaZnO₄, semicore potentials raised In's by 10%, Ga's by 9% and Zn's by 4%. No value here is corrected for that. In five defects' cells with the usual potentials, a cutoff of 600 eV or four k-points moved an element's in r²SCAN by under 1% on average. No larger cell was tried, and no second code has repeated a film.", "lab_check": "Against seven measured couplings of Zn, Ga and O in crystalline oxides and hydroxides, r²SCAN's median miss was 20%, which misses our bar of 15%, LAK's 20% and HSE06's 18%. r²SCAN's were 20 to 26% too small at three Ga, 43% at the one Zn, and up to 17% too large at three O. With semicore potentials, which we tried afterwards, its median miss was 18%. We found none at In or H, or in a film.", "series": "Quadrupole couplings: added H atoms in amorphous InGaZnO₄ of low density (4.75 g/cm³)", "cell": {"name": "cell 7, site 124", "atoms_with_no_defect": "In24 Ga24 Zn24 O96", "side_Å": 13.74, "film's_density_g/cm³": 4.75}, "charge": "+1", "hydrogen_is": "a hydroxyl", "atoms_within_4_Å_of_the_defect_or_described_below,_by_their_numbers_in_this_cell,_xyz_in_Å": "H 168: 0.00 0.00 0.00; O 126: -0.62 -0.74 -0.24; O 109: 1.24 1.19 0.27; Zn 71: 0.80 -2.32 -0.30; In 0: 0.13 2.22 -1.26; Zn 66: -1.23 -1.55 1.63; In 14: -1.92 -0.52 -2.02; O 124: 1.31 0.87 -2.40; In 12: 2.83 0.29 -0.89; O 156: -1.20 2.71 0.37; O 97: -1.93 1.70 -1.90; In 15: -1.65 1.79 2.15; O 137: 2.66 -1.80 -0.49; O 162: 0.17 -2.84 1.58; O 128: -1.44 -0.12 3.02; Zn 70: 2.24 2.38 1.32; O 104: -3.35 1.33 1.04; O 77: 1.43 -1.92 -3.03; Ga 41: -3.02 2.37 -0.49; O 73: -3.01 -2.28 -0.98; O 141: -0.32 -3.81 -0.88; O 115: -0.98 0.14 -3.82; O 150: 2.39 -1.03 2.98; Ga 40: 0.88 -0.39 -3.86", "nuclei": [{"nucleus": "²H of atom 168", "is": "a hydroxyl's H", "neighbours_(and_how_many_O_each_metal_has)": "nearest O at 0.996 and 1.74 Å; its O has Zn at 2.12 Å (4 O), Zn at 2.13 Å (4 O), In at 2.21 Å (6 O)", "C_Q_MHz": {"r²SCAN": 0.204, "LAK": 0.202, "HSE06": 0.204}, "η": {"r²SCAN": 0.06, "LAK": 0.06, "HSE06": 0.06}}, {"nucleus": "¹⁷O of atom 126", "is": "a hydroxyl's O", "neighbours_(and_how_many_O_each_metal_has)": "Zn at 2.12 Å (4 O), Zn at 2.13 Å (4 O), In at 2.21 Å (6 O); H at 0.996 Å", "from_the_defect_Å": 1.0, "in_the_perfect_film": "Zn at 2.01 Å (4 O), Zn at 2.02 Å (4 O), In at 2.09 Å (6 O), In at 2.57 Å (6 O)", "moved_from_there_Å": 0.23, "in_the_perfect_film_in_r²SCAN": {"C_Q_MHz": -3.08, "η": 0.76}, "C_Q_MHz": {"r²SCAN": -4.41, "LAK": -4.62, "HSE06": -4.49}, "η": {"r²SCAN": 0.65, "LAK": 0.56, "HSE06": 0.68}}, {"nucleus": "¹¹⁵In of atom 0", "is": "the most changed metal within 4 Å", "neighbours": "O at 2.10, 2.12, 2.15, 2.16, 2.23 and 2.56 Å; nearest metal Ga at 3.09 Å", "from_the_defect_Å": 2.56, "in_the_perfect_film": "O at 2.07, 2.10, 2.12, 2.18, 2.23 and 2.57 Å; nearest metal Ga at 3.17 Å", "moved_from_there_Å": 0.55, "in_the_perfect_film_in_r²SCAN": {"C_Q_MHz": 237, "η": 0.71}, "C_Q_MHz": {"r²SCAN": -188, "LAK": -187, "HSE06": -198}, "η": {"r²SCAN": 0.37, "LAK": 0.38, "HSE06": 0.38}}], "other_atoms_within_4_Å": {"columns": "the atom (and its neighbours), its distance from the defect in Å, C_Q in MHz in the perfect film in r²SCAN, the same here in r²SCAN, LAK and HSE06, and η here in r²SCAN", "rows": ["O 109 (In2Zn) 1.74 2.72 -2.09 -2.02 -2.03 0.77", "Zn 71 (4 O) 2.47 -15.3 -23.5 -23.9 -24.5 0.51", "Zn 66 (4 O) 2.57 -13.3 -23.2 -23.5 -24.1 0.71", "In 14 (6 O) 2.83 -223 131 130 138 0.47", "O 124 (In3Ga) 2.87 2.15 2.14 2.00 2.23 0.96", "In 12 (5 O) 2.98 -147 -114 -113 -122 0.70", "O 156 (In3Ga) 2.99 -3.37 -4.11 -3.89 -4.29 0.12", "O 97 (In2GaZn) 3.20 -2.05 -1.69 -1.61 -1.74 0.84", "In 15 (4 O) 3.24 364 333 327 355 0.26", "O 137 (In2Zn2) 3.25 2.64 3.06 2.98 3.12 0.64", "O 162 (In2Zn2) 3.26 1.90 -1.35 -1.19 -1.45 0.89", "O 128 (InZn3) 3.35 -2.95 -3.00 -2.79 -3.20 0.81", "Zn 70 (3 O) 3.52 -51.5 -47.0 -46.7 -50.3 0.82", "O 104 (InGa2) 3.75 4.35 4.37 4.02 4.58 0.23", "O 77 (In2Ga) 3.87 3.06 3.64 3.29 3.89 0.70", "Ga 41 (5 O) 3.87 8.0 6.9 7.1 7.3 0.75", "O 73 (InGa2Zn) 3.90 -3.76 -3.40 -3.21 -3.54 0.77", "O 141 (InGaZn) 3.92 3.62 3.76 3.60 3.90 0.86", "O 115 (InGaZn2) 3.95 2.63 2.68 2.62 2.77 0.40", "O 150 (InGaZn) 3.96 4.09 3.89 3.47 4.12 0.81", "Ga 40 (5 O) 3.98 10.6 9.7 9.9 10.1 0.72"]}, "run_times": ["r²SCAN ground state, with core levels and field gradients, in VASP, 2 runs (168 to 169 atoms): 615 to 931 s each on 16 vCPUs (AMD EPYC).", "LAK ground state, with core levels and field gradients, in VASP (169 atoms): 1,475 s on 16 vCPUs (AMD EPYC).", "HSE06 ground state, with core levels and field gradients, in VASP (169 atoms): 4,045 s on 16 vCPUs (AMD EPYC)."]}